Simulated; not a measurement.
{"formula": "Sn3SeS3", "space_group": "P2_1/m", "property": "Seebeck coefficient against doping and temperature", "of": {"carriers": "electrons"}, "method": {"name": "Boltzmann equation at a constant relaxation time, on r²SCAN's bands with spin–orbit coupling and without rVV10", "program": "The DFT code and BoltzTraP2 26.3.1", "known_error": "In our tests on six undoped semimetals at 300 K, it had the wrong sign in four, and missed the measured coefficients by 9 to 177 μV/K. In later tests with the DFT code on ScAs and WSi₂, whose bands overlap by over 1 eV, it had the right signs, and missed their small coefficients by up to 7 μV/K. In our tests on 18 doped crystals with gaps under 1 eV in r²SCAN, it missed 76 measured coefficients by 24 μV/K in the median, and nine in ten by under 100. Our checks add no k-points between the lines that a note describes, so a value can occasionally be off by several times what they show, above all where many bands cross near an edge, as in a supercell."}, "notes": ["Each mass is that of one parabolic band with as many electrons and the same conductivity or Seebeck coefficient. Those are of the electrons alone, and count the undoped crystal's own among them.", "The values without an axis are for grains of all orientations side by side. In so low a symmetry the axes are the conductivity's principal ones, which are found anew at each doping and temperature.", "While one sign of carrier conducts, the coefficient depends on how the relaxation time changes with energy, and not on its length. The second set of values has scattering in proportion to the density of states, which in doped crystals missed measurements by more, nearly always falling short, and sometimes had the wrong sign. Among undoped semimetals it had the measured sign in CoSi, NbP, NbAs, TaAs and ScAs, but on r²SCAN's bands not in Fe₂VAl.", "The highest power factor is sought among the dopings of 10¹⁷ to 10²¹ per cm³ that give the coefficient the carriers' own sign, and leave the Fermi level within 0.5 eV of the overlap.", "Doping only moves the Fermi level in the static crystal's bands, which is crude at 10²¹ per cm³. Phonon drag and polarons are left out, and whether the crystal can be so doped or so heated isn't calculated."], "caution": "Some of these results are doubtful; see the notes after them.", "values": {"net_doping_per_cm3": [1e+18, 1e+19, 1e+20, 1e+21], "seebeck_coefficient_microvolt_per_K": {"300 K": [33, -15, -121, -61], "600 K": [7, -9, -135, -99], "900 K": [-12, -19, -88, -118]}, "seebeck_coefficient_with_scattering_by_density_of_states_microvolt_per_K": {"300 K": [3, -6, 25, -45], "600 K": [46, 44, 27, -44], "900 K": [50, 49, 44, -30]}, "seebeck_coefficient_by_axis_microvolt_per_K": {"best conducting": {"300 K": [76, 45, -141, -61], "600 K": [94, 90, -170, -103], "900 K": [74, 73, -101, -125]}, "second": {"300 K": [7, -58, -134, -59], "600 K": [-13, -36, -117, -97], "900 K": [-5, -15, 22, -120]}, "third": {"300 K": [-178, -178, -59, -66], "600 K": [-289, -284, -102, -91], "900 K": [-291, -288, -228, -88]}}, "conductivity_over_relaxation_time_1e18_per_ohm_m_s": {"300 K": [1.8, 1.8, 4.6, 31], "600 K": [4.2, 4.1, 5.2, 29], "900 K": [7.2, 7.2, 7.6, 28]}, "conductivity_over_relaxation_time_by_axis_1e18_per_ohm_m_s": {"best conducting": {"300 K": [3.4, 3.1, 5.9, 44], "600 K": [6.5, 6.1, 6.5, 42], "900 K": [9.4, 9.2, 9.8, 40]}, "second": {"300 K": [1.5, 1.5, 4.8, 39], "600 K": [4.4, 4.4, 5.3, 36], "900 K": [9.1, 9.0, 7.8, 33]}, "third": {"300 K": [0.54, 0.74, 3.0, 10], "600 K": [1.6, 1.8, 3.9, 10], "900 K": [3.1, 3.3, 5.3, 10]}}, "undoped_seebeck_coefficient_microvolt_per_K": {"300 K": 38, "600 K": 9, "900 K": -11}, "undoped_seebeck_coefficient_with_scattering_by_density_of_states_microvolt_per_K": {"300 K": 5, "600 K": 46, "900 K": 50}, "undoped_seebeck_coefficient_by_axis_microvolt_per_K": {"best conducting": {"300 K": 80, "600 K": 94, "900 K": 74}, "second": {"300 K": 15, "600 K": -10, "900 K": -4}, "third": {"300 K": -178, "600 K": -289, "900 K": -292}}, "undoped_conductivity_over_relaxation_time_1e18_per_ohm_m_s": {"300 K": 1.8, "600 K": 4.2, "900 K": 7.2}, "undoped_conductivity_over_relaxation_time_by_axis_1e18_per_ohm_m_s": {"best conducting": {"300 K": 3.5, "600 K": 6.5, "900 K": 9.4}, "second": {"300 K": 1.5, "600 K": 4.4, "900 K": 9.1}, "third": {"300 K": 0.52, "600 K": 1.6, "900 K": 3.1}}, "undoped_carriers_of_each_sign_per_cm3": {"300 K": 1e+19, "600 K": 3.6e+19, "900 K": 8e+19}, "fermi_level_above_the_conduction_band_bottom_eV": {"300 K": [0.02, 0.04, 0.13, 0.26], "600 K": [0.01, 0.01, 0.08, 0.25], "900 K": [-0.02, -0.01, 0.03, 0.23]}, "conductivity_mass_in_electron_masses": {"300 K": [0.33, 0.36, 0.62, 0.91], "600 K": [0.63, 0.64, 0.73, 0.96], "900 K": [0.83, 0.83, 0.86, 1.0]}, "seebeck_mass_in_electron_masses": {"300 K": [0.34, 0.36, 1.0, 2.1], "600 K": [1.0, 1.0, 1.3, 1.8], "900 K": [1.4, 1.4, 1.5, 1.6]}, "highest_power_factor_over_relaxation_time_1e10_W_per_m_K2_s": {"300 K": 16, "600 K": 32, "900 K": 40}, "doping_at_that_power_factor_per_cm3": {"300 K": 4e+20, "600 K": 6e+20, "900 K": 8e+20}, "seebeck_coefficient_at_that_power_factor_microvolt_per_K": {"300 K": -102, "600 K": -130, "900 K": -130}, "overlap_of_these_bands_eV": 0.02}, "structure": {"cell": {"a": 9.142, "b": 3.786, "c": 10.773, "beta": 101.72}, "sites": [["Sn", "2e", 0.0626, 0.25, 0.139], ["Sn", "2e", 0.6537, 0.25, 0.6153], ["Sn", "2e", 0.6344, 0.25, 0.1332], ["Se", "2e", 0.7164, 0.25, 0.8657], ["S", "2e", 0.1806, 0.25, 0.7977], ["S", "2e", 0.1585, 0.25, 0.3907], ["S", "2e", 0.5499, 0.25, 0.3775]], "relaxed_in": "r²SCAN+rVV10", "starting_structure": "a calculated one from the Alexandria database"}, "ground_state": {"method": "r²SCAN+rVV10", "program": "dft", "energy_above_hull_meV_per_atom": 84, "magnetic_order": "none"}, "notes_on_the_results": {"notes": ["The undoped crystal's own electrons and holes change the coefficient by 10 μV/K or more up to 10¹⁹ per cm³ at 300 K, up to 10²⁰ at 600 K and up to 10²⁰ at 900 K, and the second set's often at heavier doping and lower temperature too. Those values, of which some even have their sign reversed, hang on the overlap, and on giving electrons and holes the same relaxation time. r²SCAN can close a real gap. HSE06 gives these bands a gap of 0.20 eV.", "The bands have an overlap of 0.02 eV, against a gap or overlap of under 0.05 eV without spin–orbit coupling. A narrow gap or an overlap can change much with the method, and these results with it.", "Within 0.3 eV of their bottom, the conduction bands have minima at the zone-boundary point k = (0, 0, 0.5) (one valley), at a point near k = (0.5, 0.47, −0.5) (2 valleys, 0.16 eV higher), at the zone-boundary point k = (0, 0.5, 0.5) (one valley, shared by 2 bands, 0.16 eV higher) and at the zone-boundary point k = (0.5, 0.5, −0.5) (one valley, 0.18 eV higher). Here k is in the reciprocal axes of the conventional cell. Valleys with a barrier of under 15 meV between them count as one. Where two bands cross, the interpolation can make the crossing look like a valley.", "The sums count the calculated bands' states within 1.2 eV of the band edges, with BoltzTraP2's limit on the Fermi function's argument (fd._FD_XMAX) set to 60. For the second set, our script finds the mean squared velocity at each energy in bins of 0.005 meV, on up to eight randomly shifted k-meshes.", "BoltzTraP2 interpolated the bands from 1,211 k-points that symmetry leaves distinct, and misses further points near the edges by about 1 meV. The crystal's lattice planes lie up to 10.5 Å apart, so each k-point near a band edge was put on a line of 16 across the zone, at right angles to those planes. As a check, the sums were repeated with lines of half as many, and with a Fourier series that is smoother from one line to the next, and on a coarser mesh of the interpolated bands, each time with other random shifts. That changes the given tables of Seebeck coefficients and conductivities by 1% or less, with a coefficient's size taken as at least 86 μV/K and at most 500.", "If the real crystal has a gap, even HSE06 may leave it too narrow or closed, since the structure was relaxed without one, which can move the bonds that set it.", "The undoped values hang on the overlap, and the coefficient above all on the assumption that electrons and holes have the same relaxation time. At 900 K the two sets disagree even in its sign, so the bands alone don't settle it.", "The remaining notes are on the crystal's structure and ground state.", "The crystal's relaxation moved far from the starting structure.", "The ground state's bands, in r²SCAN+rVV10, touch or overlap only slightly, and that functional can close a real gap."]}, "run_times": {"this_property": ["r²SCAN single point, 2 runs (14 atoms): 12 s (30 k-points) and 29 s (100 k-points) on 4 vCPUs (Intel Xeon).", "r²SCAN single point (14 atoms, 240 k-points): 17 s on 16 vCPUs (Intel Xeon).", "r²SCAN single point with band energies, 3 runs (14 atoms, 120 k-points): from 12 s (bands at 21 k-points) to 24 s (bands at 196 k-points) on 16 vCPUs (Intel Xeon), summing to 51 s.", "r²SCAN+SOC single point with band energies, 4 runs (14 atoms, 140 k-points): from 55 s (bands at 33 k-points) to 2.1 min (bands at 138 k-points) on 16 vCPUs (Intel Xeon), summing to 5.4 min.", "r²SCAN+SOC single point with band energies, 4 runs (14 atoms, 140 k-points): from 89 s to 4.2 min (both of those: bands at 210 k-points) on 16 vCPUs (Intel Xeon), summing to 9.3 min.", "BoltzTraP2, band interpolation and Boltzmann transport, 4 runs (14 atoms, 5 bands): from 24 s (733 irreducible k-points) to 40 s (1,211 irreducible k-points) on 4 vCPUs (AMD EPYC), summing to 2.1 min.", "BoltzTraP2, band interpolation and search for valleys (14 atoms, 5 bands, 379 irreducible k-points): 7 s on 4 vCPUs (AMD EPYC).", "Together these used 4.4 vCPU-hours."]}}